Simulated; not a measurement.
{"formula": "MgZnS2", "space_group": "Pmc2_1", "property": "point defect", "of": {"defect": "Fe on Mg's site"}, "method": {"name": "r²SCAN supercell at one k-point, searched from several starting structures in PBEsol, corrected for its size, and set against HSE06's band edges", "program": "VASP 6.6.1, with our DFT code for the band edges and the permittivity, and pydefect 0.10.1 for the correction", "known_error": "Twenty-nine levels of Ti to Cu, nearly all in tetrahedral semiconductors, were 0.2 eV from measured ones on average, but both in gaps of over 3.5 eV were 0.8 too high; formation energies were 0.5 eV off for Schottky and Frenkel pairs, nearly all in halides, and a like calculation of neutral oxygen vacancies was 0.8 eV off."}, "notes": ["Charges from +4 to −2 were calculated, in a supercell of 48 atoms whose images lie 10.1 Å apart. There, at one mean-value k-point, away from Γ, VASP relaxed 32 defect structures with PBEsol, and then, with r²SCAN, the best at each charge that the defect held. A relaxation stops, often at its first step in the second functional, once it is predicted to gain under 4 meV more in the first or 8 meV in the second, and that gain is counted. One that runs out of steps may have up to 50 meV left. The size correction (after Kumagai and Oba) uses a static permittivity of 7.1 to 7.6 by axis.", "An electron that might trap itself beside it wasn't sought. Only the nearest neighbours are listed, so longer bonds may be left out. HSE06 often makes so wide a gap too narrow, by a few tenths of an eV or, in the widest, by over 2 eV, so levels may lie further from one edge or both than is given, and one just inside the true gap may be missed. The edges' error also passes into the formation energies of charged states, and of those with a shallow or localised carrier.", "The remaining notes are on the crystal's structure and ground state.", "The gap in r²SCAN is typically 20 to 30% too narrow, by our tests."], "caution": "Some of these results are doubtful; see the notes after them.", "values": {"host_band_gap_eV": 3.88, "stable_charges": [1, 0, -1], "transition_levels": [{"charges": "+1/0", "above_valence_band_eV": 1.44, "below_conduction_band_eV": 2.44}, {"charges": "0/-1", "above_valence_band_eV": 3.48, "below_conduction_band_eV": 0.4}], "formation_energy_with_fermi_level_at_valence_band_top_eV": {"+1": -1.21, "0": 0.23, "-1": 3.71}, "formation_energy_with_fermi_level_in_mid_gap_eV": 0.23, "growth_for_these_energies": {"favours_the_defect": "most", "chemical_potentials_from_elements_at_0_K_eV": {"Fe": -0.43, "Mg": -2.69}, "in_equilibrium_with": ["the phases into which the crystal would decompose, in its place", "solid MgS from the Materials Project", "solid FeS from the Materials Project"]}, "unpaired_electrons": {"+1": 5, "0": 4, "-1": 3}, "capture_of_a_carrier": {"charge_before": 1, "captures": "electron", "zero_phonon_line_eV": 2.44, "relaxation_energy_eV": 0.34, "mean_phonon_energy_meV": 35, "huang_rhys_factor": 9.7, "classical_barrier_to_nonradiative_capture_eV": 3.2, "emission_peak_if_radiative_eV": 2.1, "emission_width_at_300_K_eV": 0.34}}, "structure": {"cell": {"a": 3.906, "b": 6.795, "c": 6.368}, "sites": [["Mg", "2a", 0, 0.1708, 0], ["Zn", "2b", 0.5, 0.336, 0.5], ["S", "2a", 0, 0.1737, 0.3853], ["S", "2b", 0.5, 0.3434, 0.8679]], "relaxed_in": "r²SCAN", "starting_structure": "a calculated one from the Alexandria database"}, "ground_state": {"method": "r²SCAN", "program": "our DFT code", "energy_above_hull_meV_per_atom": 26, "magnetic_order": "none"}, "notes_on_the_results": {"notes": ["Aligned by the mean electrostatic potential, HSE06's valence-band top lies 0.45 eV below r²SCAN's, and its conduction-band bottom 0.13 eV above r²SCAN's, whose gap is 3.30 eV with the supercell's settings. Unless it is said below, a deep level stays put while those edges move, so its depth changes by that edge's shift.", "At a charge of 0, with four unpaired electrons and 94% of the atoms' spin on one Fe, it has 4 S at 2.37 Å, where Mg had 4 S at 2.44 Å. At a charge of −1, with three unpaired electrons and 99% of the atoms' spin on one Fe, it has 4 S at 2.35 to 2.38 Å, where Mg had 4 S at 2.44 Å. At a charge of +1, with five unpaired electrons and 85% of the atoms' spin on one Fe, it has 4 S at 2.32 Å, where Mg had 4 S at 2.44 Å.", "These energies put the crystal 26 meV per atom above its competing phases of other formulas, which is within the functional's error, so it is taken as level with them, which narrows the chemical potentials' range or fixes them.", "At a charge of +1 the defect can capture an electron from the conduction-band bottom, which frees 2.44 eV. The atoms then move, by 1.3 amu^½ Å in mass-weighted distance, and give 0.34 eV to phonons, so the emission peaks at 2.10 eV. Of that relaxation, 0.16 eV is the correction for the cell's size, mostly for the ions' polarisation beyond it. The motion and its forces are only those within the cell. By the forces that set off that motion, the phonons' mean energy is 35 meV, and so the Huang–Rhys factor is 9.7. That makes the band 0.26 eV wide at half its height in the cold, and 0.34 eV at 300 K. The two states' parabolas cross 3.2 eV up, which is the classical barrier to capture without light. Any error in HSE06's gap passes into these energies. Stiff modes rule the phonons' mean energy, so the Huang–Rhys factor is a lower bound. This isn't the light of a transition within Fe's own d or f shells, which wasn't calculated. In our tests in GaN, this method's emission peaks were 0.15 to 0.9 eV too low.", "At a charge of +3 at least one starting structure didn't settle, or rearranged the whole cell, and is left out. Where Fe has a partly filled d or f shell, its levels are less sure, since r²SCAN misplaces such a shell.", "With the Fermi level at the valence-band top, the formation energy is 0.57 eV at a charge of +3 and 9.04 eV at −2. By these runs those charges are never stable, and in a larger cell the defect may not keep them.", "With the Fermi level less than 1.21 eV above the valence-band top, or less than 0.17 eV below the conduction-band bottom, its energy is below zero, so it would form until it had pushed the Fermi level back."]}, "run_times": {"this_property": ["Our DFT code, r²SCAN single point (8 atoms, 54 k-points): 7 s on 4 vCPUs (AMD EPYC).", "Our DFT code, HSE06 single point with band energies (8 atoms, 45 k-points, bands at 1 k-point): 25 s on 16 vCPUs (AMD EPYC).", "Our DFT code, r²SCAN single point with band energies (8 atoms, 128 k-points, bands at 4 k-points): 10 s on 4 vCPUs (AMD EPYC).", "Our DFT code, r²SCAN DFPT Γ-point phonons, permittivity and Born charges with their ground state (8 atoms, 54 k-points, further k-points of its own for the field's response): 44 s on 16 vCPUs (Intel Xeon).", "pydefect, finite-size charge corrections, 36 runs: 2 to 4 s each on 4 vCPUs (AMD EPYC), summing to 1.8 min.", "Its runs, timed or not, include those on the perfect crystal, and any on an element, but not those behind its hull of competing phases."]}}